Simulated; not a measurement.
{"series": "The ions of MF(CO), in the gas", "what_changes": "the central atom, M", "about": "These values are gathered from the members' own records, and the series may have further members that aren't given here. A pair of members is compared in the methods that have both. The methods disagree on it if two put it in opposite orders, each by more than any stated margin, and it's otherwise too close to tell if one is within that margin. Signs are counted likewise. A percentage is null where the mean size is within the margin. Agreement between methods doesn't show that they're right.", "quantities": [{"quantity": "the vertical ionisation energy, in eV", "methods_and_checks": ["Single points in PySCF, in a triple-zeta basis with diffuse functions (quadruple zeta for CCSD(T)), on ωB97X-D3(BJ) structures, with a shared spin–orbit shift and, unless the value is vertical, zero-point energy. A member may never have been made. The check that follows covers only the members that are marked as within it. On 24 measured vertical ionisation energies of transition metals' compounds (d⁰ and d¹⁰ halides and oxides, metallocenes and two carbonyls), ωB97M-V is off by a mean of 0.22 eV (2.3%), which passes the limit of 5% that was set beforehand, as do its trends."], "members": [{"member": "FeF(CO)", "note": "The lowest state of FeF(CO)⁺ at the neutral's structure differs from the neutral's by more than one electron's orbital, so a spectrum's first strong band may be another's. In the reference determinant of B2GP-PLYP-D3(BJ), FeF(CO) is a mixture of spins (⟨S²⟩ is 4.07, against 3.75 for a pure quartet), which makes B2GP-PLYP-D3(BJ) less sure.", "ωB97M-V": 8.69, "PBE0-D3(BJ)": 8.85, "r²SCAN-D4": 9.1, "B2GP-PLYP-D3(BJ)": 8.99, "CCSD(T)": 8.72}, {"member": "RuF(CO)", "note": "In PBE0-D3(BJ), RuF(CO)⁺ at the neutral's structure slid away from the electronic state that it started in. The lowest state of RuF(CO)⁺ at the neutral's structure differs from the neutral's by more than one electron's orbital, so a spectrum's first strong band may be another's.", "ωB97M-V": 9.5, "PBE0-D3(BJ)": 9.6, "r²SCAN-D4": 9.59, "B2GP-PLYP-D3(BJ)": 9.68, "CCSD(T)": 9.58}, {"member": "CoF(CO)", "ωB97M-V": 9.29, "PBE0-D3(BJ)": 9.39, "r²SCAN-D4": 9.68, "B2GP-PLYP-D3(BJ)": 9.79, "CCSD(T)": 9.39}, {"member": "IrF(CO)", "ωB97M-V": 10.08, "PBE0-D3(BJ)": 10.14, "r²SCAN-D4": 10.09, "B2GP-PLYP-D3(BJ)": 10.28, "CCSD(T)": 10.19}], "agreement": {"margin": 0.05, "all methods": {"on_each_member's_sign": {"agree": 4, "disagree": 0}, "on_each_pair's_order": {"agree": 5, "disagree": 1}}, "PBE0-D3(BJ) against ωB97M-V": {"on_each_member's_sign": {"agree": 4, "disagree": 0}, "on_each_pair's_order": {"agree": 6, "disagree": 0}, "mean_difference": 0.105, "mean_absolute_difference_as_percent_of_the_mean_size": 1.1, "mean_absolute_difference_in_changes_between_members_as_percent_of_their_mean_size": 6.8}, "r²SCAN-D4 against ωB97M-V": {"on_each_member's_sign": {"agree": 4, "disagree": 0}, "on_each_pair's_order": {"agree": 5, "disagree": 1}, "mean_difference": 0.225, "mean_absolute_difference_as_percent_of_the_mean_size": 2.4, "mean_absolute_difference_in_changes_between_members_as_percent_of_their_mean_size": 34.2}, "B2GP-PLYP-D3(BJ) against ωB97M-V": {"on_each_member's_sign": {"agree": 4, "disagree": 0}, "on_each_pair's_order": {"agree": 5, "disagree": 1}, "mean_difference": 0.295, "mean_absolute_difference_as_percent_of_the_mean_size": 3.1, "mean_absolute_difference_in_changes_between_members_as_percent_of_their_mean_size": 24.2}, "CCSD(T) against ωB97M-V": {"on_each_member's_sign": {"agree": 4, "disagree": 0}, "on_each_pair's_order": {"agree": 6, "disagree": 0}, "mean_difference": 0.08, "mean_absolute_difference_as_percent_of_the_mean_size": 0.9, "mean_absolute_difference_in_changes_between_members_as_percent_of_their_mean_size": 5.9}}}, {"quantity": "the adiabatic ionisation energy, in eV", "methods_and_checks": ["Single points in PySCF, in a triple-zeta basis with diffuse functions (quadruple zeta for CCSD(T)), on ωB97X-D3(BJ) structures, with a shared spin–orbit shift and, unless the value is vertical, zero-point energy. A member may never have been made. Each ion has the lowest form that any start reached. Other isomers weren't searched for, and may lie lower. The check that follows covers only the members that are marked as within it. On 23 measured adiabatic ionisation energies of transition metals' compounds (small oxides, carbonyls, Cp compounds and three monofluorides), ωB97M-V is off by a mean of 0.22 eV (2.9%), which passes the limit of 5% that was set beforehand, as do its trends."], "members": [{"member": "FeF(CO)", "note": "In the reference determinant of B2GP-PLYP-D3(BJ), FeF(CO) is a mixture of spins (⟨S²⟩ is 4.07, against 3.75 for a pure quartet), which makes B2GP-PLYP-D3(BJ) less sure.", "ωB97M-V": 7.81, "PBE0-D3(BJ)": 8.04, "r²SCAN-D4": 8.5, "B2GP-PLYP-D3(BJ)": 8.12, "CCSD(T)": 7.89}, {"member": "RuF(CO)", "note": "The quintet of RuF(CO)⁺ lies too close to its triplet to be sure of its spin.", "ωB97M-V": 8.57, "PBE0-D3(BJ)": 8.77, "r²SCAN-D4": 8.79, "B2GP-PLYP-D3(BJ)": 8.86, "CCSD(T)": 8.84}, {"member": "CoF(CO)", "ωB97M-V": 8.69, "PBE0-D3(BJ)": 8.86, "r²SCAN-D4": 9.33, "B2GP-PLYP-D3(BJ)": 9.23, "CCSD(T)": 8.84}, {"member": "IrF(CO)", "ωB97M-V": 9.61, "PBE0-D3(BJ)": 9.74, "r²SCAN-D4": 9.7, "B2GP-PLYP-D3(BJ)": 9.81, "CCSD(T)": 9.74}], "agreement": {"margin": 0.05, "all methods": {"on_each_member's_sign": {"agree": 4, "disagree": 0}, "on_each_pair's_order": {"agree": 5, "disagree": 0, "too_close_to_tell": 1}}, "PBE0-D3(BJ) against ωB97M-V": {"on_each_member's_sign": {"agree": 4, "disagree": 0}, "on_each_pair's_order": {"agree": 6, "disagree": 0}, "mean_difference": 0.182, "mean_absolute_difference_as_percent_of_the_mean_size": 2.1, "mean_absolute_difference_in_changes_between_members_as_percent_of_their_mean_size": 6.0}, "r²SCAN-D4 against ωB97M-V": {"on_each_member's_sign": {"agree": 4, "disagree": 0}, "on_each_pair's_order": {"agree": 6, "disagree": 0}, "mean_difference": 0.41, "mean_absolute_difference_as_percent_of_the_mean_size": 4.7, "mean_absolute_difference_in_changes_between_members_as_percent_of_their_mean_size": 40.2}, "B2GP-PLYP-D3(BJ) against ωB97M-V": {"on_each_member's_sign": {"agree": 4, "disagree": 0}, "on_each_pair's_order": {"agree": 6, "disagree": 0}, "mean_difference": 0.335, "mean_absolute_difference_as_percent_of_the_mean_size": 3.9, "mean_absolute_difference_in_changes_between_members_as_percent_of_their_mean_size": 18.8}, "CCSD(T) against ωB97M-V": {"on_each_member's_sign": {"agree": 4, "disagree": 0}, "on_each_pair's_order": {"agree": 5, "disagree": 0, "too_close_to_tell": 1}, "mean_difference": 0.158, "mean_absolute_difference_as_percent_of_the_mean_size": 1.8, "mean_absolute_difference_in_changes_between_members_as_percent_of_their_mean_size": 10.7}}}, {"quantity": "the adiabatic electron affinity, in eV", "methods_and_checks": ["Single points in PySCF, in a triple-zeta basis with diffuse functions (quadruple zeta for CCSD(T)), on ωB97X-D3(BJ) structures, with a shared spin–orbit shift and, unless the value is vertical, zero-point energy. A member may never have been made. Each ion has the lowest form that any start reached. Other isomers weren't searched for, and may lie lower. The check that follows covers only the members that are marked as within it. On 36 measured adiabatic electron affinities of transition metals' compounds (mostly oxides and carbonyls, with only two halides), ωB97M-V is off by a mean of 0.20 eV (9.8%), which passes the limit of 12% that was set beforehand, as do its trends."], "members": [{"member": "FeF(CO)", "note": "In the reference determinant of B2GP-PLYP-D3(BJ), FeF(CO) is a mixture of spins (⟨S²⟩ is 4.07, against 3.75 for a pure quartet), which makes B2GP-PLYP-D3(BJ) less sure. In ωB97M-V, FeF(CO)⁻ is a mixture of spins (⟨S²⟩ is 2.54, against 2.00 for a pure triplet), and no energy is corrected for that.", "ωB97M-V": 1.26, "PBE0-D3(BJ)": 1.21, "r²SCAN-D4": 1.29, "B2GP-PLYP-D3(BJ)": 0.8, "CCSD(T)": 1.52}, {"member": "RuF(CO)", "ωB97M-V": 2.18, "PBE0-D3(BJ)": 2.23, "r²SCAN-D4": 2.34, "B2GP-PLYP-D3(BJ)": 2.47, "CCSD(T)": 2.35}, {"member": "CoF(CO)", "note": "In ωB97M-V, CoF(CO)⁻ is a mixture of spins (⟨S²⟩ is 1.01, against 0.75 for a pure doublet), and no energy is corrected for that.", "ωB97M-V": 1.43, "PBE0-D3(BJ)": 1.44, "r²SCAN-D4": 1.76, "B2GP-PLYP-D3(BJ)": 0.83, "CCSD(T)": 1.74}, {"member": "IrF(CO)", "ωB97M-V": 2.95, "PBE0-D3(BJ)": 2.96, "r²SCAN-D4": 3.07, "B2GP-PLYP-D3(BJ)": 3.27, "CCSD(T)": 3.2}], "agreement": {"margin": 0.05, "all methods": {"on_each_member's_sign": {"agree": 4, "disagree": 0}, "on_each_pair's_order": {"agree": 5, "disagree": 0, "too_close_to_tell": 1}}, "PBE0-D3(BJ) against ωB97M-V": {"on_each_member's_sign": {"agree": 4, "disagree": 0}, "on_each_pair's_order": {"agree": 6, "disagree": 0}, "mean_difference": 0.005, "mean_absolute_difference_as_percent_of_the_mean_size": 1.5, "mean_absolute_difference_in_changes_between_members_as_percent_of_their_mean_size": 5.2}, "r²SCAN-D4 against ωB97M-V": {"on_each_member's_sign": {"agree": 4, "disagree": 0}, "on_each_pair's_order": {"agree": 6, "disagree": 0}, "mean_difference": 0.16, "mean_absolute_difference_as_percent_of_the_mean_size": 8.2, "mean_absolute_difference_in_changes_between_members_as_percent_of_their_mean_size": 16.2}, "B2GP-PLYP-D3(BJ) against ωB97M-V": {"on_each_member's_sign": {"agree": 4, "disagree": 0}, "on_each_pair's_order": {"agree": 5, "disagree": 0, "too_close_to_tell": 1}, "mean_difference": -0.113, "mean_absolute_difference_as_percent_of_the_mean_size": 21.4, "mean_absolute_difference_in_changes_between_members_as_percent_of_their_mean_size": 60.3}, "CCSD(T) against ωB97M-V": {"on_each_member's_sign": {"agree": 4, "disagree": 0}, "on_each_pair's_order": {"agree": 6, "disagree": 0}, "mean_difference": 0.247, "mean_absolute_difference_as_percent_of_the_mean_size": 12.7, "mean_absolute_difference_in_changes_between_members_as_percent_of_their_mean_size": 7.4}}}, {"quantity": "the peak of the total cross section for ionisation by electrons, in Å²", "methods_and_checks": ["The binary-encounter-Bethe (BEB) model, on PySCF's Hartree–Fock orbitals with its threshold moved to DFT's ionisation energy, or on G₀W₀'s levels from ωB97X-D3(BJ). Both have core potentials beyond Ne. On 1 measured peak cross section of a transition metal's compound, BEB on Hartree–Fock's levels is off by 0.30 Å² (2.0%), but that is too few to judge."], "members": [{"member": "FeF(CO)", "note": "In the reference determinant of B2GP-PLYP-D3(BJ), FeF(CO) is a mixture of spins (⟨S²⟩ is 4.07, against 3.75 for a pure quartet), which makes B2GP-PLYP-D3(BJ) less sure.", "BEB on Hartree–Fock's levels": 6.64, "BEB on G₀W₀'s levels": 8.29}, {"member": "RuF(CO)", "BEB on Hartree–Fock's levels": 8.45, "BEB on G₀W₀'s levels": 10.1}, {"member": "CoF(CO)", "BEB on Hartree–Fock's levels": 6.65, "BEB on G₀W₀'s levels": 8.2}, {"member": "IrF(CO)", "BEB on Hartree–Fock's levels": 8.79, "BEB on G₀W₀'s levels": 10.4}], "agreement": {"BEB on G₀W₀'s levels against BEB on Hartree–Fock's levels": {"on_each_member's_sign": {"agree": 4, "disagree": 0}, "on_each_pair's_order": {"agree": 5, "disagree": 1}, "mean_difference": 1.61, "mean_absolute_difference_as_percent_of_the_mean_size": 21.2, "mean_absolute_difference_in_changes_between_members_as_percent_of_their_mean_size": 4.1}}}, {"quantity": "the mean static electronic polarisability, in Å³", "methods_and_checks": ["ωB97M-V without its VV10 term, in PySCF, with all electrons in x2c-TZVPPall and diffuse functions. The polarisability is the electronic part alone, from the dipole in small static fields. The check that follows covers only the members that are marked as within it. On 16 measured polarisabilities (of hydrides, halides, three metallocenes and OsO4), ωB97M-V is off by a mean of 0.31 Å³ (3.6%), which passes the limit of 6% that was set beforehand, as do its trends."], "members": [{"member": "FeF(CO)", "note": "In the reference determinant of B2GP-PLYP-D3(BJ), FeF(CO) is a mixture of spins (⟨S²⟩ is 4.07, against 3.75 for a pure quartet), which makes B2GP-PLYP-D3(BJ) less sure.", "ωB97M-V": 7.25}, {"member": "RuF(CO)", "ωB97M-V": 7.62}, {"member": "CoF(CO)", "ωB97M-V": 6.24}, {"member": "IrF(CO)", "ωB97M-V": 7.39}]}]}